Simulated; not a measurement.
{"formula": "K2SrIn7", "space_group": "Cmcm", "property": "surface energy and work function", "of": {"face": "(1 0 0)", "termination": "K2SrIn7, with K2SrIn7 at 2.53 Å beneath it as cut"}, "method": {"name": "r²SCAN on a slab", "program": "dft", "known_error": "In our r²SCAN tests, work functions were 0.2 eV too low on average and up to 0.7 (37 faces of 16 crystals), and five elements' mean surface energies within 21% of measurement; compounds' are untested."}, "notes": ["The surface stress is rough: in our test on one face of a metal, it went from 0.8 to 1.9 N/m with the mesh and the thickness.", "The cut breaks 13.4 K–In (3.52 to 3.95 Å), 8.4 Sr–In (3.50 to 3.80 Å), 6.7 In–In (2.94 to 3.16 Å) and 1.7 K–K (3.92 Å) bonds per nm², for the two new faces together.", "The slab is bare and stoichiometric. A learned potential (PET-OMat) chose its cut and starting positions, from which r²SCAN relaxed it. A reconstruction may have been missed, and no other thickness was tried."], "structure": {"cell": {"a": 5.059, "b": 12.024, "c": 19.86}, "sites": [["K", "8f", 0, 0.1605, 0.0522], ["Sr", "4c", 0, 0.3414, 0.25], ["In", "4c", 0, 0.044, 0.25], ["In", "8f", 0, 0.1221, 0.6299], ["In", "8f", 0, 0.3593, 0.6751], ["In", "8f", 0, 0.4588, 0.0721]], "relaxed_in": "r²SCAN", "starting_structure": "a calculated one from the Materials Project", "slab": {"atoms": 100, "thickness_A": 12.6, "surface_cell": {"a": 12.02, "b": 19.86, "gamma": 90.0}}}, "values": {"surface_energy_J_per_m2": 0.54, "work_function_eV": 3.37, "tensile_surface_stress_averaged_over_directions_N_per_m": 0.9, "outer_atoms_move_out_from_slab_middle_A": {"In": {"least": 0.06, "greatest": 0.21}, "Sr": -0.03, "K": 0.5}}, "ground_state": {"method": "r²SCAN", "program": "dft", "energy_above_hull_meV_per_atom": 0, "magnetic_order": "none"}, "run_times": {"this_property": ["The learned potential PET-OMat, first guess at the structure, which DFT may not use (20 atoms): 8 s on 4 vCPUs (Intel Xeon).", "The learned potential PET-OMat, screening and relaxations of candidate slabs, 3 runs (at most 112 atoms): from 48 s (1 face) to 3.9 min (15 faces) on 16 vCPUs (Intel Xeon), summing to 5.5 min.", "r²SCAN relaxation in a fixed cell, 3 runs (cell with vacuum): from 30 s (20 atoms, 64 k-points, 4 steps) to 1.9 min (100 atoms, 6 k-points, 6 steps) on 16 vCPUs (AMD EPYC), summing to 3.5 min.", "r²SCAN single point, 6 runs: from 21 s (20 atoms, 121 k-points, cell with vacuum) to 1.9 min (100 atoms, 15 k-points, cell with vacuum) on 16 vCPUs, summing to 5.9 min.", "Together these used 4.0 vCPU-hours.", "These runs were for 3 cuts of its faces together."]}}